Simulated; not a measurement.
{"formula": "Y2Zr2S7", "space_group": "Imm2", "property": "second-order optical susceptibility", "method": {"name": "r²SCAN perturbation theory to third order, for the electrons at low frequency with the ions held", "program": "The DFT code, with our own scripts for the figures over directions", "known_error": "The error of these figures isn't known, since our tests against measurement counted no such run."}, "notes": ["The response has local fields but no excitons, and keeps r²SCAN's own gap, which is about 0.2 eV on its k-mesh, though a mesh can miss the band edges."], "caution": "Some of these results are doubtful; see the notes after them.", "structure": {"cell": {"a": 3.802, "b": 13.736, "c": 8.365}, "sites": [["Y", "4d", 0, 0.2325, 0], ["Zr", "2a", 0, 0, 0.2576], ["Zr", "2b", 0, 0.5, 0.204], ["S", "2a", 0, 0, 0.926], ["S", "4d", 0, 0.1035, 0.5236], ["S", "4d", 0, 0.319, 0.2962], ["S", "4d", 0, 0.3725, 0.7082]], "relaxed_in": "r²SCAN", "starting_structure": "a calculated one from the Alexandria database"}, "values": {"powder_d_pm_per_V": null, "largest_d_with_pump_and_harmonic_polarised_alike_pm_per_V": null}, "ground_state": {"method": "r²SCAN", "program": "dft", "energy_above_hull_meV_per_atom": 85, "magnetic_order": "none"}, "notes_on_the_results": {"notes": ["This run failed a check, so its figures are only in these notes, as calculated, and aren't given as values. In r²SCAN the gap is only 0.16 eV, under our limit of 0.3 eV, below which a response of third order may be far off. In r²SCAN the least direct gap is only 0.29 eV, under our limit of 0.7 eV, below which a response of third order depends strongly on the gap, and may not be converged.", "d = χ⁽²⁾/2 in pm/V, with x, y and z along a, b and c: d₃₃ = +339, d₃₁ = +12.9, d₃₂ = +3.72, and symmetry gives the rest.", "Kurtz and Perry's root mean square over orientations, as for a powder, is 147 pm/V. With the pump and its harmonic polarised alike, d reaches 339 pm/V, along c.", "The electrons' refractive index at low frequency is 3.159 for light polarised along a, 3.238 along b and 3.231 along c. Miller's ratio, the powder's d over the cube of the mean susceptibility of 9.30, is 0.183 pm/V. The run bounds its own numerical error at 0.75 pm/V in an entry of d.", "The remaining notes are on the crystal's structure and ground state.", "In a separate calculation of its elastic constants at 0 K, a strain lowered the structure's energy, so it came out mechanically unstable. These values are for it undistorted.", "In r²SCAN, a gap as narrow as this crystal's is often half the real one, or less."]}, "run_times": {"this_property": ["r²SCAN DFPT Raman tensors and χ⁽²⁾ with their ground state (11 atoms, 60 k-points, 480-point k-mesh for the density and further k-points of its own for the field's response): 15 min on 16 vCPUs (Intel Xeon)."]}}